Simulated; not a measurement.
{"formula": "Ba2In3Bi4", "space_group": "Cmce", "property": "orbital make-up of the electronic states", "method": {"name": "r²SCAN+rVV10, with Löwdin's projections of the states", "program": "our DFT code", "known_error": "In our tests on 61 crystals, our DFT code and VASP agreed within 0.05 eV on a centre and 1 point on a share nine times in ten, but another choice of orbitals often changes a share by 10 to 60% of itself, and typically moves a centre by 0.1 eV, or by 0.3 for an early metal's d and 0.7 for a metal's p."}, "notes": ["Our DFT code projects the states on free atoms' orbitals, made orthogonal by Löwdin's method, and our own script averages over energy, so counts and shares are approximate.", "A shell's centre is the mean energy of the middle 80% of its filled states, over all its element's atoms, and its marks are the means around their 10% and 90% points. Its count includes its share of the bonds, so a formally empty shell has one too.", "Energies are from the Fermi level, and states are counted down to −17 eV. A shell may have gaps between its marks, so its centre is a mean and needn't be a level. Weight in a distant band can pull a mark far out, and the centre too.", "Densities of states are of both spins, and are converged to about 5%, except beside narrow peaks and in dips. Those at the Fermi level are averaged over about 0.1 eV, so beside a steep edge they take in its tail.", "The rest of the states lies in shells that aren't named, such as most elements' outer s, or in no orbital, as between the atoms. Most metals' empty p shells aren't projected on, so their neighbours' counts and shares take in part of that weight.", "The empty d shell of Ba is projected on for the shares, and not for the counts.", "The d shell of Ba is wide enough to take in part of the neighbours' states, so its weight at the Fermi level can be too high.", "These states are calculated without spin–orbit coupling, which would split Ba 5p, Bi 6p and In 5p."], "structure": {"cell": {"a": 7.387, "b": 17.574, "c": 9.24}, "sites": [["Ba", "8f", 0, 0.1153, 0.4247], ["In", "4a", 0, 0, 0], ["In", "8e", 0.25, 0.2808, 0.25], ["Bi", "8e", 0.25, 0.4524, 0.25], ["Bi", "8f", 0, 0.1857, 0.05]], "relaxed_in": "r²SCAN+rVV10", "starting_structure": "a calculated one from the Alexandria database"}, "values": {"filled_shells": {"Ba 5p": {"electrons_per_atom": 6.0, "centre_eV": -14.44, "lower_mark_eV": -14.6, "upper_mark_eV": -14.1}, "In 5s": {"electrons_per_atom": 1.4, "centre_eV": -5.28, "lower_mark_eV": -8.5, "upper_mark_eV": -1.1}, "In 5p": {"electrons_per_atom": 1.9, "centre_eV": null, "lower_mark_eV": null, "upper_mark_eV": -1.1}, "Bi 6s": {"electrons_per_atom": 1.8, "centre_eV": -11.02, "lower_mark_eV": -12.0, "upper_mark_eV": -6.8}, "Bi 6p": {"electrons_per_atom": 3.7, "centre_eV": -2.63, "lower_mark_eV": -5.8, "upper_mark_eV": -0.9}}, "states_at_the_fermi_level_per_eV_per_atom": 0.43, "mean_states_per_eV_per_atom_in_ranges_from_the_fermi_level": {"−1.5 to 0 eV": 0.39, "−0.3 to 0 eV": 0.41, "0 to 0.3 eV": 0.43, "0 to 1.5 eV": 0.56}, "shares_at_the_fermi_level_percent": {"Bi 6p": 40, "In 5p": 17, "In 5s": 17, "Ba 5d": 16, "Bi 6s": 5, "the rest": 5}, "states_at_the_fermi_level_per_eV_per_atom_of_its_element": {"Ba 5d": 0.3, "In 5s": 0.22, "In 5p": 0.23, "Bi 6s": 0.046, "Bi 6p": 0.38}}, "ground_state": {"method": "r²SCAN+rVV10", "program": "our DFT code", "energy_above_hull_meV_per_atom": 24, "magnetic_order": "none"}, "notes_on_the_results": {"notes": ["Part of In 5p lies far down, among the s bands, which pull its lower mark down to −11.5 eV, and can pull its centre too, which comes out at −3.97 eV, so neither is given as a value.", "Within 1.5 eV of the Fermi level the density of states, per eV and atom and averaged over about 0.1 eV, is highest (0.81) at +1.30 eV. Within 1.5 eV of the Fermi level it is lowest (0.21) at −0.50 eV."]}, "run_times": {"this_property": ["Our DFT code, r²SCAN+rVV10 single point with density of states, 2 runs (18 atoms, 100 k-points, 700-point k-mesh for the density of states): 2.9 to 3.8 min each on 16 vCPUs (Intel Xeon).", "Of these, the runs added for the analysis of the shells (methods run: r²SCAN+rVV10) used 61 vCPU-minutes.", "Of these, the runs added for the analysis of the Fermi level (methods run: r²SCAN+rVV10) used 46 vCPU-minutes.", "A calculation may also rest on runs that weren't added for it."]}}